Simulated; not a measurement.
{"formula": "Sr3AlAs3", "space_group": "Cmce", "property": "point defect", "of": {"defect": "Si on Al's site"}, "method": {"name": "r²SCAN+rVV10 supercell at one k-point, searched from several starting structures in PBEsol, corrected for its size, and set against HSE06's band edges", "program": "VASP 6.6.1, with our DFT code for the band edges and the permittivity, and pydefect 0.10.1 for the correction"}, "notes": ["Charges from +1 to −1 were calculated, in a supercell of 56 atoms whose images lie 10.1 Å apart. There, at one mean-value k-point, away from Γ, VASP relaxed ten defect structures with PBEsol, and then, with r²SCAN+rVV10, the best at each charge that the defect held. A relaxation stops, often at its first step in the second functional, once it is predicted to gain under 4 meV more in the first or 8 meV in the second, and that gain is counted. One that runs out of steps may have up to 50 meV left. The size correction (after Kumagai and Oba) uses a static permittivity of 14.7 to 16.5 by axis.", "Only the nearest neighbours are listed, so longer bonds may be left out.", "The remaining notes are on the crystal's structure and ground state.", "The gap in r²SCAN+rVV10 is typically 20 to 30% too narrow, by our tests."], "caution": "Some of these results are doubtful; see the notes after them.", "structure": {"cell": {"a": 19.129, "b": 6.564, "c": 12.688}, "sites": [["Sr", "8f", 0, 0.174, 0.1512], ["Sr", "16g", 0.1769, 0.1877, 0.8687], ["Al", "8d", 0.4153, 0, 0], ["As", "8f", 0, 0.2096, 0.3976], ["As", "16g", 0.1586, 0.2042, 0.6201]], "relaxed_in": "r²SCAN+rVV10", "starting_structure": "a measured one from the Crystallography Open Database"}, "values": {"host_band_gap_eV": 1.58, "stable_charges": [1, 0], "further_charges_may_be_stable": true, "transition_levels": [{"charges": "+1/0", "above_valence_band_eV": null, "below_conduction_band_eV": null}], "formation_energy_with_fermi_level_at_valence_band_top_eV": {"+1": -0.37, "0": null}, "formation_energy_with_fermi_level_in_mid_gap_eV": 0.42, "growth_for_these_energies": {"favours_the_defect": "most", "chemical_potentials_from_elements_at_0_K_eV": {"Si": 0.0, "Al": -0.6}, "in_equilibrium_with": ["elemental Si", "solid Sr₄SiAs₄ from the Materials Project"]}}, "ground_state": {"method": "r²SCAN+rVV10", "program": "our DFT code", "energy_above_hull_meV_per_atom": 0, "magnetic_order": "none"}, "notes_on_the_results": {"notes": ["Aligned by the mean electrostatic potential, HSE06's valence-band top lies 0.23 eV below r²SCAN+rVV10's, and its conduction-band bottom 0.10 eV above r²SCAN+rVV10's, whose gap is 1.26 eV with the supercell's settings. Unless it is said below, a deep level stays put while those edges move, so its depth changes by that edge's shift.", "The level (+1/0) isn't settled: at a charge of 0, the search for a trapped electron found only one that has at most a quarter of its orbital on any one atom, and whose depth this method can't give. It isn't known whether the defect can turn negative.", "At a charge of +1, it has 4 As at 2.37 to 2.40 Å, where Al had 4 As at 2.48 Å.", "These further numbers aren't settled. A state at a charge of 0 isn't counted, since a carrier might trap itself more deeply. If it is counted, then by r²SCAN+rVV10's own states, at +1, 0 and −1, (+1/0) lies 0.05 eV below the conduction-band bottom. At a charge of 0 the search for a trapped electron found one that is bound by 0.15 eV, but only 21% of it lies on its leading atom. The distortion that traps the electron costs 0.28 eV, so that its light would peak at 1.15 eV.", "These numbers aren't settled, and are only for information. With the Fermi level at the valence-band top, the formation energy came out at 1.18 eV or less at a charge of 0. A bound isn't a run's energy, but that of the next charge with a weakly bound carrier added.", "With the Fermi level at the valence-band top, the formation energy is 2.88 eV at a charge of −1. By these runs that charge is never stable, and in a larger cell the defect may not keep it.", "With the Fermi level less than 0.37 eV above the valence-band top its energy is below zero, so it would form until it had pushed the Fermi level back.", "The remaining notes are on the crystal's structure and ground state.", "Learned potentials relaxed some other structures of this formula and put them higher, and DFT didn't calculate them, so one may still be lower."], "on_the_method": {"known_error": "Twenty donors' levels were 0.15 eV from measured ones on average, but the seven deeper than 0.1 eV were 0.4 off and the worst 1.4; formation energies were 0.5 eV off for Schottky and Frenkel pairs, nearly all in halides, and a like calculation of neutral oxygen vacancies was 0.8 eV off."}}, "run_times": {"this_property": ["Our DFT code, r²SCAN single point (28 atoms, 12 k-points): 18 s on 4 vCPUs (AMD EPYC).", "Our DFT code, r²SCAN single point (28 atoms, 48 k-points): 16 s on 16 vCPUs (AMD EPYC).", "Our DFT code, r²SCAN single point with band energies (28 atoms, 12 k-points, bands at 31 k-points): 17 s on 16 vCPUs (AMD EPYC).", "Our DFT code, r²SCAN single point with band energies (28 atoms, 12 k-points, bands at 4 k-points): 22 s on 4 vCPUs (AMD EPYC).", "Our DFT code, HSE06 single point (28 atoms, 12 k-points): 2.5 min on 32 vCPUs (AMD EPYC).", "Our DFT code, r²SCAN single point with band energies (28 atoms, 45 k-points, bands at 4 k-points): 46 s on 4 vCPUs (Intel Xeon 6975P-C).", "Our DFT code, r²SCAN DFPT Γ-point phonons, permittivity and Born charges with their ground state (28 atoms, 45 k-points, further k-points of its own for the field's response): 18 min on 16 vCPUs (AMD EPYC).", "pydefect, finite-size charge corrections, 14 runs: 2 to 4 s each on 4 vCPUs (AMD EPYC), summing to 37 s.", "Its runs, timed or not, include those on the perfect crystal, and any on an element, but not those behind its hull of competing phases."]}}